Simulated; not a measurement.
{"formula": "Ca3Al2Ge3", "space_group": "Pnma", "property": "band gap", "method": {"name": "HSE06, without phonons or spin–orbit coupling", "program": "dft", "known_error": "In our tests HSE06 closed several narrow gaps, of up to 0.3 eV, and an optical one of 0.75 eV. A zero can also be false where the real crystal has a lower symmetry."}, "caution": "The crystal's structure or ground state is in some doubt; see the notes after the results.", "structure": {"cell": {"a": 11.393, "b": 4.331, "c": 14.775}, "sites": [["Ca", "4c", 0.1055, 0.25, 0.0618], ["Ca", "4c", 0.1231, 0.25, 0.7967], ["Ca", "4c", 0.3947, 0.25, 0.9336], ["Al", "4c", 0.1381, 0.25, 0.2902], ["Al", "4c", 0.1846, 0.25, 0.589], ["Ge", "4c", 0.2988, 0.25, 0.4337], ["Ge", "4c", 0.3602, 0.25, 0.7003], ["Ge", "4c", 0.4287, 0.25, 0.1366]], "relaxed_in": "r²SCAN", "starting_structure": "a calculated one from the Materials Project"}, "values": {"band_gap_eV": 0.0}, "ground_state": {"method": "r²SCAN", "program": "dft", "energy_above_hull_meV_per_atom": 0, "band_gap_eV": 0.0, "magnetic_order": "none"}, "notes_on_the_results": {"notes": ["The valence and conduction bands overlap, by at least 0.03 eV.", "The remaining notes are on the crystal's structure and ground state.", "The ground state's bands, in r²SCAN, touch or overlap only slightly, and that functional can close a real gap."]}, "run_times": {"this_property": ["HSE06 single point with band energies (32 atoms, 12 k-points, bands at 5 k-points): 4.9 min on 32 vCPUs (AMD EPYC)."]}}